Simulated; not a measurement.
{"formula": "KMgNiAtO6", "space_group": "P312", "property": "relaxed structure and formation energy", "method": {"name": "r²SCAN+U (U = 2.4 eV on Ni)", "program": "our DFT code", "known_error": "On oxides and halides with a U in our tests, it missed measured formation enthalpies by 0.03 eV per atom and volumes by 1% on average."}, "notes": ["DFT took every step of the relaxation. No distortion of lower symmetry was looked for, except any that an order of spins or orbitals brings, so the crystal may be unstable against one.", "The values with spin–orbit coupling rest on a further run, with no atom moved and the spins started along c. All the others leave it out. In our tests on six compounds, our DFT code and VASP differed by 0.01 eV per atom on average in the coupling's effect on the formation energy.", "The hull is built from a list of measured and predicted phases of these elements, in the same method. Most of those were relaxed by a learned potential and then loosely by DFT, which in a few left the potential's cell as it was.", "The energies of the metals with a U, and of O₂, F₂ and Cl₂, each have a shift that is fitted to measured formation enthalpies.", "Our list of phases has no other structure of this formula, so none was compared.", "Nearly all the compounds of At from which the hull is built are copies of like elements' compounds, so a missing competing phase is likelier than usual.", "Spin–orbit coupling, left out unless a result names it, is strong in At. In our r²SCAN tests it raised four astatides' formation energies by 0.2 eV per At atom, lowered KAtF₄'s by as much, and narrowed the astatides' gaps by up to 0.9 eV.", "Astatine has no stable isotope, so this crystal is radioactive.", "Its gap is called direct or indirect in the zone of the magnetic cell, which is twice as large as the crystal's primitive cell and folds its bands.", "In our tests on oxides of divalent Mn or Ni, the gap in r²SCAN with a U was mostly too narrow, by up to 1.8 eV.", "r²SCAN+U can choose the wrong magnetic order, or give one to a crystal that really has none."], "structure": {"cell": {"a": 5.311, "c": 6.522}, "sites": [["K", "1a", 0, 0, 0], ["Mg", "1b", 0, 0, 0.5], ["Ni", "1d", "1/3", "2/3", 0.5], ["At", "1f", "2/3", "1/3", 0.5], ["O", "6l", 0.3454, 0.0119, 0.6622]], "relaxed_in": "r²SCAN+U (U = 2.4 eV on Ni)", "before_relaxation": {"source": "a guess, made by putting other elements into another crystal's structure, with its cell estimated from like compounds, by learned potentials and a fit to DFT's volumes", "space_group": "P312", "cell": {"a": 5.295, "c": 6.484}, "sites": [["K", "1a", 0, 0, 0], ["Mg", "1b", 0, 0, 0.5], ["Ni", "1d", "1/3", "2/3", 0.5], ["At", "1f", "2/3", "1/3", 0.5], ["O", "6l", 0.3604, 0.0268, 0.6589]]}}, "values": {"formation_energy_eV_per_atom": -1.32, "energy_above_hull_meV_per_atom": 84, "band_gap_eV": 1.42, "gap_is_direct": true, "least_direct_gap_eV": 1.42, "density_g_per_cm3": 4.46, "volume_Å3_per_atom": 15.93, "magnetic_order": "antiferromagnetic", "kind_of_order_is_decided_in_this_method": true, "net_moment_μB_per_formula_unit": 0.0, "formation_energy_with_spin_orbit_eV_per_atom": -1.246, "band_gap_with_spin_orbit_eV": 1.45, "dimensions_of_bonding": 3, "is_polar": false, "nearest_neighbours_Å": {"At–O": 2.01, "Mg–O": 2.09, "Ni–O": 2.09, "K–O": 2.85}, "neighbours": {"K": "6 O at 2.85 Å", "Mg": "6 O at 2.09 Å [MgO₆ octahedron, angles 81 to 97°]", "Ni": "6 O at 2.09 Å [NiO₆ octahedron, angles 81 to 97°]", "At": "6 O at 2.01 Å", "O": "1 At at 2.01 Å, 1 Ni at 2.09 Å, 1 Mg at 2.09 Å and 1 K at 2.85 Å"}, "shortest_distances_of_other_pairs_Å": {"Mg–Ni": 3.07, "K–Mg": 3.26}, "lowest_mixture_of_other_formulas": [{"formula": "KAtO3", "space_group": "P1", "share_of_atoms": 0.5, "formation_energy_eV_per_atom": -1.069, "structure_is_by_analogy": true}, {"formula": "Mg4Ni3O8", "space_group": "I4/mmm", "share_of_atoms": 0.375, "formation_energy_eV_per_atom": -2.152, "structure_is_from": "our own calculations"}, {"formula": "O2", "share_of_atoms": 0.071}, {"formula": "Ni7O8", "space_group": "Fm-3m", "share_of_atoms": 0.054, "formation_energy_eV_per_atom": -1.166, "structure_is_from": "our own calculations"}], "energy_above_that_mixture_meV_per_atom": 84}, "notes_on_the_results": {"notes": ["The lowest orders that were compared lie within 1 meV per magnetic atom of each other, so in this method the crystal would order only below about 10 K, if at all, unless other pairs of spins couple more strongly.", "Through its 6 O, Mg shares edges with 3 Ni and 3 At. Through its 6 O, Ni shares edges with 3 Mg and 3 At. Through its 6 O, At shares edges with 3 Mg and 3 Ni. That count leaves out K.", "The formation energy is relative to bcc K, hcp Mg, Ni's fitted energy, solid At₂ (a calculated form, as the solid has never been made) and O₂'s fitted energy.", "The relaxed crystal is itself among the listed phases, one built by analogy with a form of KMgNiIO₆.", "Occupations of the d shells' natural orbitals, out of 1 for each spin, with U = 2.4 eV on Ni: Ni, majority 1.00 × 2, 0.99 × 3 and minority 0.99 × 3, 0.15 × 2."]}, "run_times": {"relaxation_and_ground_state": ["Our DFT code, r²SCAN+U single point, 8 runs: from 21 s (10 atoms, 81 k-points, light settings) to 90 s (10 atoms, 288 k-points, spin-polarised) on 4 vCPUs (Intel Xeon), summing to 6.3 min.", "Our DFT code, r²SCAN+U single point, 3 runs (20 atoms, spin-polarised): from 12 s (48 k-points, light settings) to 58 s (144 k-points) on 16 vCPUs (Intel Xeon), summing to 90 s.", "Our DFT code, r²SCAN+U relaxation (10 atoms, 81 k-points, spin-polarised, 8 steps): 3.4 min on 4 vCPUs (Intel Xeon).", "Our DFT code, r²SCAN+U single point with band energies, 3 runs (20 atoms, spin-polarised): from 33 s (24 k-points, bands at 10 k-points) to 2.2 min (144 k-points, bands at 79 k-points) on 16 vCPUs (Intel Xeon), summing to 4.3 min.", "Our DFT code, r²SCAN+U+SOC single point with band energies (20 atoms, 24 k-points, bands at 10 k-points): 3.2 min on 16 vCPUs (Intel Xeon).", "Together these used 3.0 vCPU-hours."]}}